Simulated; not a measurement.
{"formula": "Zr2Ta4Al3C3", "space_group": "C2/c", "property": "electric field gradients and quadrupole couplings", "method": {"name": "r²SCAN", "program": "dft", "known_error": "In our tests on 74 crystals, 83 quadrupole couplings of various elements lay typically 10% from the measured ones, and within 25% four times in five, though small ones can be far off."}, "notes": ["The gradients are for atoms at rest. Vzz is the tensor's principal value of largest size. A coupling is the size of eQVzz/h, for the isotope's tabulated quadrupole moment Q (Stone, IAEA, INDC(NDS)-0833, 2021). A site's number counts its element's sites in the structure's order.", "Spin–orbit coupling is left out, which can move the gradients at and beside Ta. In our tests it moved some heavy elements' by next to nothing, and Bi's in Bi₂Se₃ by over half."], "caution": "Some of these results are doubtful; see the notes after them.", "structure": {"cell": {"a": 9.478, "b": 5.463, "c": 14.357, "beta": 103.01}, "sites": [["Zr", "8f", 0.0443, 0.0811, 0.8934], ["Ta", "8f", 0.1112, 0.409, 0.0825], ["Ta", "8f", 0.2255, 0.4201, 0.4175], ["Al", "4e", 0, 0.4521, 0.25], ["Al", "8f", 0.2315, 0.1458, 0.2513], ["C", "4c", 0.25, 0.25, 0], ["C", "8f", 0.0838, 0.2512, 0.5001]], "relaxed_in": "r²SCAN", "starting_structure": "a guess, made by putting other elements into a known structure and scaling its cell"}, "values": {"sites": {"Zr": {"Vzz_1e21_V_per_m2": 4.45, "asymmetry": 0.34, "isotope": "91Zr", "quadrupole_coupling_size_MHz": 18.9, "highest_NQR_line_MHz": 5.56}, "Ta1": {"Vzz_1e21_V_per_m2": 6.32, "asymmetry": 0.39, "isotope": "181Ta", "quadrupole_coupling_size_MHz": 485, "highest_NQR_line_MHz": 102}, "Ta2": {"Vzz_1e21_V_per_m2": 6.25, "asymmetry": 0.38, "isotope": "181Ta", "quadrupole_coupling_size_MHz": 479, "highest_NQR_line_MHz": 101}, "Al1": {"Vzz_1e21_V_per_m2": -3.44, "asymmetry": 0.61, "Vzz_axis": "at 88° to its shortest bond (to Al)", "isotope": "27Al", "quadrupole_coupling_size_MHz": 12.2, "highest_NQR_line_MHz": 3.44}, "Al2": {"Vzz_1e21_V_per_m2": -3.54, "asymmetry": 0.66, "Vzz_axis": "at 89° to its shortest bond (to Al)", "isotope": "27Al", "quadrupole_coupling_size_MHz": 12.5, "highest_NQR_line_MHz": 3.51}, "C1": {"Vzz_1e21_V_per_m2": 1.05, "asymmetry": 0.16}, "C2": {"Vzz_1e21_V_per_m2": -0.62, "asymmetry": 0.64}}}, "ground_state": {"method": "r²SCAN", "program": "dft", "energy_above_hull_meV_per_atom": 0, "magnetic_order": "none"}, "notes_on_the_results": {"notes": ["By Löwdin's projections, Al1's p orbital along the axis of Vzz holds 1.01 electrons, and the two across it 0.73 each on average; Al2's p orbital along the axis of Vzz holds 1.02 electrons, and the two across it 0.74 each on average. These counts move charge from anions to cations, so they compare only between sites with like neighbours, and to about 0.03 electron. In our tests such counts followed large changes of a gradient, but not always those of about 10%.", "At Zr, Ta1, Ta2, C1 and C2, a coarser mesh of k-points may change the gradient by up to a quarter, or by 0.04 × 10²¹ V/m² where it is small.", "The remaining notes are on the crystal's structure and ground state.", "The crystal's relaxation moved far from the starting structure."]}, "run_times": {"this_property": ["r²SCAN single point with electric field gradients, 2 runs (24 atoms): 18 s (243 k-points) and 51 s (576 k-points) on 16 vCPUs (Intel Xeon).", "r²SCAN single point (24 atoms, 243 k-points): 43 s on 16 vCPUs (Intel Xeon).", "Together these used 30 vCPU-minutes."]}}